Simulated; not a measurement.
{"formula": "HfZrO4", "space_group": "P4/nbm", "property": "band gap", "method": {"name": "HSE06, without phonons or spin–orbit coupling, but for the values that name the coupling", "program": "dft"}, "notes": ["HSE06's band edges were sought on its k-mesh, at points where the ground state's bands lie at or near their edges, and where its own levels pointed to a narrower gap. So a place that symmetry doesn't fix is usually taken from those bands, and is only rough.", "The change that spin–orbit coupling makes to the gap is from HSE06 made self-consistent with it.", "Coordinates of k are in the reciprocal axes of the conventional cell."], "caution": "The crystal's structure or ground state is in some doubt; see the notes after the results.", "structure": {"origin_choice": 2, "cell": {"a": 5.111, "c": 5.081}, "sites": [["Hf", "2a", 0.25, 0.25, 0], ["Zr", "2d", 0.75, 0.25, 0.5], ["O", "8m", 0.0308, 0.9692, 0.243]], "relaxed_in": "r²SCAN", "starting_structure": "a calculated one from the Alexandria database"}, "values": {"band_gap_eV": 5.5, "gap_type": "indirect", "valence_top_at": "near k = (0.48, 0.05, 0.07)", "conduction_bottom_at": "Γ", "least_direct_gap_eV": 5.57, "least_direct_gap_at": "near k = (0.03, 0.03, 0)", "band_gap_with_spin_orbit_eV": 5.5, "least_direct_gap_with_spin_orbit_eV": 5.56}, "ground_state": {"method": "r²SCAN", "program": "dft", "energy_above_hull_meV_per_atom": 49, "band_gap_eV": 4.4, "band_gap_with_spin_orbit_eV": 4.4, "magnetic_order": "none"}, "notes_on_the_results": {"notes": ["The remaining notes are on the crystal's structure and ground state.", "Another structure of this formula, one from the Materials Project in space group I4_1md, lies 11 meV per atom below the crystal."], "on_the_method": {"known_error": "In our tests on crystals other than halides to which it gave 4 to 6 eV, HSE06 missed 14 measured band gaps by 0.4 eV on average, nearly always too narrow, and 28 edges of absorption by as much, either way."}}, "run_times": {"this_property": ["HSE06 single point with band energies, 2 runs (12 atoms, 36 k-points): 11 s (bands at 2 k-points) and 15 s (bands at 7 k-points) on 16 vCPUs (AMD EPYC).", "HSE06+SOC single point with band energies (12 atoms, 36 k-points, bands at 2 k-points): 2.5 min on 16 vCPUs (Intel Xeon).", "Together these used 48 vCPU-minutes."]}}